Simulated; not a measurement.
{"formula": "AlCrSbO6", "space_group": "P4_2nm", "property": "electronic permittivity and Born charges", "method": {"name": "HSE06 perturbation theory, with the ions held, on the structure from r²SCAN+U (U = 1 eV on Cr), in its magnetic order", "program": "dft", "known_error": "In our tests of HSE06 on 15 magnetic insulators, beside four in which it gave no value or didn't finish, the electronic permittivity was typically 6% from the measured one, and no crystal's mean error was much over 10%, except in two compounds of Eu, whose values were 20 and 51% too high."}, "notes": ["The indices and the reflectance, at normal incidence, hold well below the gap and above the vibrations, and the polarisability is by Clausius and Mossotti's relation. A single permittivity is a mean over directions, and the single index and the reflectance follow from the mean electronic permittivity. The principal indices are listed lowest first, and the birefringence is their spread.", "Tensors have x along a and y in the plane of a and b, and a Born tensor is that of the atom at its site's listed position, with a row for each direction of the field. An element's sites are numbered in the structure's order.", "The structure's stability wasn't tested in HSE06.", "The values leave out spin–orbit coupling.", "The remaining notes are on the crystal's structure and ground state.", "r²SCAN+U can choose the wrong magnetic order, or give one to a crystal that really has none."], "caution": "Some of these results are doubtful; see the notes after them.", "structure": {"cell": {"a": 4.482, "c": 8.913}, "sites": [["Al", "2a", 0, 0, 0], ["Cr", "2a", 0, 0, 0.3313], ["Sb", "2a", 0, 0, 0.6642], ["O", "4c", 0.1893, 0.1893, 0.1632], ["O", "4c", 0.1998, 0.1998, 0.8365], ["O", "4c", 0.2001, 0.2001, 0.494]], "relaxed_in": "r²SCAN+U (U = 1 eV on Cr)", "starting_structure": "a calculated one from the Alexandria database"}, "values": {"electronic_permittivity": 5.0, "refractive_index": 2.24, "principal_refractive_indices": [2.214, 2.214, 2.278], "birefringence": 0.064, "reflectance_below_the_gap": 0.146, "electronic_polarisability_Å3_per_formula_unit": 12.2, "electronic_permittivity_tensor": [[4.9, 0, 0], [0, 4.9, 0], [0, 0, 5.19]], "born_charges_e": [{"site": "Al", "mean": 3.44, "tensor": [[3.42, -0.25, 0], [-0.25, 3.42, 0], [0, 0, 3.49]]}, {"site": "Cr", "mean": 5.25, "tensor": [[5.14, -1.21, 0], [-1.21, 5.14, 0], [0, 0, 5.48]]}, {"site": "Sb", "mean": 5.47, "tensor": [[5.41, -0.26, 0], [-0.26, 5.41, 0], [0, 0, 5.58]]}, {"site": "O1", "mean": -2.36, "tensor": [[-2.24, -0.82, 0.52], [-0.82, -2.24, 0.52], [0.6, 0.6, -2.61]]}, {"site": "O2", "mean": -2.51, "tensor": [[-2.88, -1.56, -0.25], [-1.56, -2.88, -0.25], [-0.12, -0.12, -1.77]]}, {"site": "O3", "mean": -2.21, "tensor": [[-1.87, -0.48, -0.37], [-0.48, -1.87, -0.37], [-0.39, -0.39, -2.89]]}]}, "ground_state": {"method": "r²SCAN+U", "program": "dft", "energy_above_hull_meV_per_atom": 21, "magnetic_order": "antiferromagnetic"}, "notes_on_the_results": {"notes": ["Where the gap without exact exchange is narrow or closed, as it is here, HSE06's electronic permittivity can be far off.", "The remaining notes are on the crystal's structure and ground state.", "In our tests on oxides of tetravalent or pentavalent Cr, so narrow a gap in r²SCAN with a U was typically a quarter of HSE06's. So it may be several times too narrow, though the only one that we could set against measurement was too wide."]}, "run_times": {"this_property": ["HSE06 single point (36 atoms, 32 k-points, spin-polarised): 7.5 min on 16 vCPUs (AMD EPYC).", "HSE06 DFPT permittivity and Born charges with their ground state (36 atoms, 32 k-points, further k-points of its own for the field's response, spin-polarised): 7.0 min on 32 vCPUs (AMD EPYC).", "Together these used 5.7 vCPU-hours."]}}